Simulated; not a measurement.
{"formula": "NaYO2", "space_group": "C2/c", "property": "orbital make-up of the electronic states", "method": {"name": "r²SCAN, with Löwdin's projections of the states", "program": "our DFT code", "known_error": "In our tests on 61 crystals, our DFT code and VASP agreed within 0.05 eV on a centre and 1 point on a share nine times in ten, but another choice of orbitals often changes a share by 10 to 60% of itself, and typically moves a centre by 0.1 eV, or by 0.3 for an early metal's d and 0.7 for a metal's p."}, "notes": ["Our DFT code projects the states on free atoms' orbitals, made orthogonal by Löwdin's method, and our own script averages over energy, so counts and shares are approximate.", "A shell's centre is the mean energy of the middle 80% of its filled states, over all its element's atoms, and its marks are the means around their 10% and 90% points. Its count includes its share of the bonds, so a formally empty shell has one too.", "What a shell has below the lowest energy that is counted, as in the 2s bands of N, O and F, is left out, so its count can be short.", "Energies are from the valence-band top, and states are counted down to −12 eV. A shell may have gaps between its marks, so its centre is a mean and needn't be a level. Weight in a distant band can pull a mark far out, and the centre too.", "The shares of the highest filled and the lowest empty state are means over any states that are degenerate with them. Those within 0.3 eV can differ, since a flatter band nearby can outweigh that state.", "The rest of the states lies in shells that aren't named, such as most elements' outer s, or in no orbital, as between the atoms. Most metals' empty p shells aren't projected on, so their neighbours' counts and shares take in part of that weight.", "The d shell of Y is wide enough to take in part of the neighbours' states, so its weight in the filled states can be too high.", "The remaining notes are on the crystal's structure and ground state.", "The gap in r²SCAN is typically 20 to 30% too narrow, by our tests."], "values": {"filled_shells": {"Y 4d": {"electrons_per_atom": 1.3, "centre_eV": -1.68, "lower_mark_eV": -2.4, "upper_mark_eV": -0.8}, "O 2p": {"electrons_per_atom": 5.1, "centre_eV": -1.11, "lower_mark_eV": -2.2, "upper_mark_eV": -0.2}}, "shares_within_0.3_eV_of_the_valence_band_top_percent": {"O 2p": 96, "Y 4d": 1, "the rest": 3}, "shares_within_0.3_eV_of_the_conduction_band_bottom_percent": {"Y 4d": 75, "O 2p": 9, "the rest": 16}, "shares_of_the_highest_filled_state_percent": {"O 2p": 98, "the rest": 2}, "shares_of_the_lowest_empty_state_percent": {"Y 4d": 82, "O 2p": 9, "the rest": 9}}, "structure": {"cell": {"a": 6.62, "b": 13.194, "c": 5.931, "beta": 122.95}, "sites": [["Na", "4e", 0, 0.0557, 0.25], ["Na", "4e", 0, 0.8196, 0.25], ["Y", "4e", 0, 0.3068, 0.25], ["Y", "4e", 0, 0.5673, 0.25], ["O", "8f", 0.2072, 0.4366, 0.2082], ["O", "8f", 0.2294, 0.3119, 0.7096]], "relaxed_in": "r²SCAN", "starting_structure": "a measured one from the Crystallography Open Database"}, "ground_state": {"method": "r²SCAN", "program": "our DFT code", "energy_above_hull_meV_per_atom": 0, "magnetic_order": "none"}, "run_times": {"this_property": ["Our DFT code, r²SCAN single point with density of states (16 atoms, 5×5×5 k-mesh, 11×11×11 k-mesh for the density of states): 34 s on 16 vCPUs (AMD EPYC)."]}}